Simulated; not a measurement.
{"material": "amorphous SiO₂/largely crystalline HfO₂ with an oxide layer of 75% U and 25% B", "family": "dipole layers between amorphous silica and largely crystalline hafnia", "design": {"dopant": "U", "codopant": "B", "share": 25}, "added_cations_1e14_per_cm2": {"B": 1.81, "U": 5.44}, "method": "Learned potentials made this structure. NEP89 quenched the two films, and PET-MAD relaxed them, and then, with every mass set to 25 u, melted the middle of the stack at 5000 K, held it at 3200 K for 4.5 ps, cooled it to 1400 K in 9 ps and then to 100 K, and relaxed it. r²SCAN at 500 eV (PAW, Γ point, dipole correction) then relaxed it for up to 12 steps, towards 0.12 eV/Å. Atoms tagged 0 stayed where the potentials put them, and those tagged 2 moved as one body. The undoped stacks' and crystalline oxides' values were calculated beforehand in the DFT code, with the same PAW files. A threshold shift is the vacuum step of a blank, which is the same stack with a layer of HfO₂, less this stack's.", "check_against_measurements": "This method missed its check: for six elements, differences between mean shifts were 0.32 V off, where 0.25 was allowed and predicting no change gives 0.44. That supports a large change's direction, and not its size. The other quantities are unchecked. No measured shift was compared for B. No measured shift was compared for U.", "limits": "There is no silicon channel, gate metal or fixed charge, and the layer was put at the interface by hand. The potentials have no explicit long-range electrostatics. PET-MAD's energies favour large dipoles more than r²SCAN's do, so it probably exaggerates differences between layers. The slab's free faces can set its gap. The melt's height is fixed by an assumed volume for each oxide, which the added thickness mostly repeats.", "note": "This is one small glass. Its step scatters from glass to glass by 0.6 to 1.2 V, depending on the layer, so only the mean of many is a prediction. A state's shares are as the DFT code divides it among the atoms, and another division would give other shares.", "zero_of_the_shifts": "The blank only adds HfO₂ to HfO₂, which should shift nothing, yet its vacuum step lies 0.26 ± 0.05 V from that of the stack with no layer, for an unknown cause. So the zero of these shifts is unsure by about that much, and those from the blank were mostly more negative than the measured ones.", "threshold_shift_of_all_cells_V": {"mean": -0.336, "standard_error": 0.064, "cells": 117, "mean_from_the_stack_with_no_layer": -0.076}, "r2SCAN": {"vacuum_step_hafnia_less_silica_eV": -0.456, "slab_gap_eV": 1.112, "highest_filled_state_shares": {"Si": 0.0, "O": 0.9, "Hf": 0.04, "B": 0.0, "U": 0.05}, "lowest_empty_state_shares": {"Si": 0.0, "O": 0.09, "Hf": 0.0, "B": 0.0, "U": 0.91}, "threshold_shift_V": -1.322, "largest_force_left_eV_per_angstrom": 0.297, "dopants": {"B": {"effective_coordination_number": 2.96, "oxygen_bond_angstrom": 1.366, "share_of_its_oxygens_on_Si": 0.17, "share_of_its_oxygens_on_Hf": 0.33}, "U": {"effective_coordination_number": 4.66, "oxygen_bond_angstrom": 2.027, "share_of_its_oxygens_on_Si": 0.29, "share_of_its_oxygens_on_Hf": 0.45}}, "Si_O_Si_bridges": 41, "oxygens_on_one_Si": 14, "O_O_bonds": 0}, "structure_from_the_learned_potentials": {"cell_angstrom": [10.5, 10.5, 30.0], "elements": "Si O O Si O O O O O O O O O O Si O O O O Si O Si O Si O O O Si O O Si O Si Si O O O O O Si O O Si Si Si Si Si O O O O O O Si Si O O O Si Si Si Si O O O O O O Si Si O O O O O Hf O O Hf Hf O O O Hf Hf O Hf O Hf O O Hf O O O O O O O O O O Hf Hf O Hf O Hf Hf Hf O O Hf O O O O O O O O Hf O O O O O O Hf O O Hf O Hf Hf O Hf O Hf Hf Hf O O O O B O O O O U B O O O O U U O U O O O O U O O O U O O O O", "tags": "01100000110010110111111101010010011001101110101111100110110000110000011012222112121222122211122222122121112111112111221112112121122211112221212211111111111111111111111111111", "positions_angstrom": [[5.218, 5.362, 7.964], [2.343, 6.16, 10.468], [8.732, 3.581, 9.364], [4.324, 3.213, 6.075], [1.137, 1.319, 5.891], [6.629, 0.207, 6.094], [0.399, 10.289, 8.045], [4.559, 6.758, 7.405], [3.034, 3.634, 10.033], [2.561, 5.493, 14.049], [2.836, 3.386, 5.433], [2.194, 7.564, 6.621], [1.114, 8.201, 9.595], [7.838, 1.337, 8.211], [2.228, 2.42, 9.271], [7.845, 5.981, 9.546], [4.456, 1.588, 6.204], [9.211, 9.008, 9.953], [8.487, 9.112, 12.496], [10.499, 1.272, 11.227], [4.969, 5.379, 9.601], [3.974, 10.205, 9.288], [3.06, 1.04, 9.203], [6.532, 2.275, 12.275], [0.028, 6.51, 5.473], [9.076, 1.217, 10.486], [10.154, 7.907, 7.626], [0.879, 6.856, 10.472], [5.563, 3.87, 5.199], [4.366, 4.037, 7.498], [5.334, 10.079, 17.214], [4.326, 9.26, 6.253], [7.028, 4.199, 5.901], [9.15, 5.138, 9.071], [0.082, 7.529, 11.753], [3.38, 8.829, 8.617], [7.637, 2.713, 6.109], [4.206, 9.814, 10.846], [7.867, 1.906, 13.042], [1.472, 2.885, 6.17], [4.194, 5.353, 11.969], [6.765, 2.339, 10.595], [7.11, 8.418, 13.041], [0.607, 7.782, 6.303], [3.725, 6.308, 13.287], [0.201, 0.11, 6.424], [9.756, 8.943, 11.531], [6.204, 3.873, 12.567], [4.694, 0.64, 16.194], [10.455, 2.141, 12.572], [5.758, 9.311, 12.889], [1.792, 2.91, 7.761], [9.182, 0.542, 6.112], [3.54, 5.087, 10.517], [8.079, 2.112, 9.624], [9.522, 5.233, 7.522], [5.184, 1.542, 12.731], [0.974, 2.039, 10.198], [10.381, 8.952, 8.858], [7.81, 1.194, 6.609], [5.103, 0.162, 6.645], [3.623, 8.076, 7.192], [10.452, 5.677, 9.857], [3.381, 10.261, 13.442], [5.194, 0.178, 8.253], [0.514, 9.245, 5.589], [6.644, 5.122, 7.196], [0.252, 3.848, 5.697], [9.777, 5.136, 5.935], [4.207, 9.259, 12.401], [4.855, 8.596, 16.72], [8.309, 4.967, 5.213], [9.737, 1.709, 18.714], [5.53, 8.54, 22.976], [5.531, 5.821, 22.792], [2.034, 7.076, 24.373], [2.033, 5.822, 22.792], [9.337, 7.31, 19.036], [0.283, 3.42, 19.364], [5.528, 1.82, 24.365], [7.06, 9.906, 20.93], [3.778, 0.527, 24.73], [2.089, 7.42, 19.098], [7.279, 9.658, 23.262], [0.28, 4.413, 23.279], [2.027, 3.296, 22.983], [5.541, 0.794, 20.559], [7.277, 2.968, 24.799], [9.027, 1.82, 24.368], [9.03, 3.299, 22.986], [1.416, 5.774, 16.432], [0.63, 1.133, 17.207], [2.14, 9.924, 19.36], [7.279, 8.222, 24.795], [2.023, 0.572, 22.778], [9.034, 5.827, 22.798], [9.027, 0.574, 22.779], [2.032, 8.542, 22.975], [1.979, 4.634, 19.261], [0.278, 2.967, 24.801], [5.528, 0.57, 22.778], [2.135, 1.884, 15.89], [3.78, 4.41, 23.272], [2.015, 0.846, 20.704], [0.307, 4.684, 21.148], [5.553, 6.119, 20.72], [3.782, 8.224, 24.794], [2.007, 6.084, 20.713], [0.402, 8.691, 19.288], [7.181, 3.574, 19.296], [7.217, 4.676, 21.135], [3.806, 4.676, 21.101], [5.531, 7.074, 24.374], [4.245, 3.205, 14.935], [2.147, 2.664, 13.373], [0.504, 3.393, 17.197], [7.277, 0.526, 24.734], [3.783, 5.779, 24.747], [7.525, 3.598, 17.281], [5.5, 2.26, 19.017], [3.75, 7.199, 21.071], [3.781, 9.659, 23.258], [3.769, 2.001, 20.817], [3.898, 9.944, 21.174], [7.281, 5.779, 24.752], [9.903, 1.088, 15.607], [9.031, 8.545, 22.984], [0.302, 9.957, 21.089], [9.15, 0.817, 20.576], [5.53, 3.295, 22.98], [0.288, 5.78, 24.755], [2.027, 1.82, 24.366], [4.835, 10.228, 18.825], [3.681, 8.598, 19.598], [5.992, 7.197, 15.819], [0.347, 7.22, 20.987], [0.282, 9.661, 23.26], [0.275, 0.526, 24.735], [9.033, 7.077, 24.38], [9.164, 6.048, 20.661], [7.28, 4.413, 23.277], [3.482, 7.804, 12.564], [3.778, 2.968, 24.795], [0.285, 8.223, 24.794], [7.154, 1.533, 15.547], [0.808, 2.774, 13.419], [7.384, 7.433, 17.403], [9.044, 9.776, 19.301], [3.565, 3.932, 17.339], [7.406, 7.15, 20.734], [3.755, 3.423, 19.171], [7.04, 4.447, 16.321], [0.46, 9.733, 17.538], [5.539, 4.796, 19.19], [7.433, 1.937, 20.527], [7.314, 7.97, 14.554], [1.884, 4.175, 15.772], [6.965, 5.27, 11.355], [6.072, 5.345, 16.498], [8.611, 2.488, 15.051], [0.286, 10.218, 11.633], [8.626, 4.925, 12.018], [0.163, 3.51, 14.415], [6.806, 7.187, 11.996], [3.803, 1.519, 14.409], [6.93, 10.025, 17.565], [7.663, 4.328, 15.053], [1.979, 2.031, 18.921], [7.442, 8.505, 18.986], [5.453, 7.609, 19.259], [0.304, 2.032, 20.944], [4.965, 6.544, 14.252], [9.05, 4.481, 19.307]]}, "structure_after_r2SCAN": {"cell_angstrom": [10.5, 10.5, 30.0], "elements": "Si O O Si O O O O O O O O O O Si O O O O Si O Si O Si O O O Si O O Si O Si Si O O O O O Si O O Si Si Si Si Si O O O O O O Si Si O O O Si Si Si Si O O O O O O Si Si O O O O O Hf O O Hf Hf O O O Hf Hf O Hf O Hf O O Hf O O O O O O O O O O Hf Hf O Hf O Hf Hf Hf O O Hf O O O O O O O O Hf O O O O O O Hf O O Hf O Hf Hf O Hf O Hf Hf Hf O O O O B O O O O U B O O O O U U O U O O O O U O O O U O O O O", "tags": "01100000110010110111111101010010011001101110101111100110110000110000011012222112121222122211122222122121112111112111221112112121122211112221212211111111111111111111111111111", "positions_angstrom": [[5.218, 5.362, 7.964], [2.412, 6.147, 10.51], [8.988, 3.485, 9.264], [4.324, 3.213, 6.075], [1.137, 1.319, 5.891], [6.629, 0.207, 6.094], [0.399, 10.289, 8.045], [4.559, 6.758, 7.405], [3.09, 3.633, 10.036], [2.614, 5.55, 13.763], [2.836, 3.386, 5.433], [2.194, 7.564, 6.621], [1.137, 8.191, 9.57], [7.838, 1.337, 8.211], [2.247, 2.437, 9.266], [7.864, 5.818, 9.565], [4.456, 1.588, 6.204], [9.251, 8.983, 9.994], [8.631, 9.109, 12.547], [10.552, 1.277, 11.232], [5.002, 5.38, 9.585], [3.97, 10.221, 9.252], [3.045, 1.045, 9.167], [6.697, 2.24, 12.226], [0.028, 6.51, 5.473], [9.13, 1.176, 10.484], [10.154, 7.907, 7.626], [0.948, 6.854, 10.467], [5.563, 3.87, 5.199], [4.366, 4.037, 7.498], [5.798, 10.204, 16.988], [4.326, 9.26, 6.253], [7.028, 4.199, 5.901], [9.236, 5.079, 9.078], [0.187, 7.526, 11.764], [3.38, 8.829, 8.617], [7.637, 2.713, 6.109], [4.279, 9.876, 10.786], [7.988, 1.784, 12.992], [1.472, 2.885, 6.17], [4.407, 5.38, 11.924], [6.923, 2.492, 10.564], [7.243, 8.426, 13.038], [0.607, 7.782, 6.303], [3.845, 6.397, 13.19], [0.201, 0.11, 6.424], [9.869, 8.941, 11.548], [6.349, 3.808, 12.637], [5.141, 0.625, 15.848], [10.525, 2.152, 12.594], [5.928, 9.29, 12.681], [1.792, 2.91, 7.761], [9.182, 0.542, 6.112], [3.612, 5.081, 10.521], [8.204, 2.116, 9.584], [9.522, 5.233, 7.522], [5.322, 1.487, 12.535], [1.0, 2.079, 10.211], [10.381, 8.952, 8.858], [7.81, 1.194, 6.609], [5.103, 0.162, 6.645], [3.623, 8.076, 7.192], [10.513, 5.684, 9.852], [3.544, 10.187, 13.395], [5.194, 0.178, 8.253], [0.514, 9.245, 5.589], [6.644, 5.122, 7.196], [0.252, 3.848, 5.697], [9.777, 5.136, 5.935], [4.353, 9.277, 12.295], [5.048, 8.721, 16.881], [8.309, 4.967, 5.213], [10.323, 1.87, 18.517], [6.166, 8.78, 22.709], [6.167, 6.061, 22.524], [2.669, 7.316, 24.106], [2.668, 6.062, 22.524], [9.953, 7.461, 18.656], [0.914, 3.595, 19.192], [6.164, 2.06, 24.098], [7.764, 10.225, 20.747], [4.414, 0.767, 24.462], [2.691, 7.64, 18.822], [7.915, 9.898, 22.995], [0.916, 4.653, 23.012], [2.663, 3.535, 22.716], [6.192, 1.029, 20.33], [7.912, 3.207, 24.532], [9.663, 2.06, 24.1], [9.666, 3.538, 22.719], [2.318, 5.941, 16.346], [1.084, 1.185, 17.048], [2.723, 10.17, 19.012], [7.915, 8.462, 24.528], [2.659, 0.812, 22.511], [9.67, 6.066, 22.531], [9.662, 0.813, 22.512], [2.668, 8.782, 22.708], [2.598, 4.852, 19.025], [0.914, 3.207, 24.534], [6.164, 0.809, 22.51], [2.524, 1.848, 15.69], [4.416, 4.65, 23.005], [2.628, 1.042, 20.441], [0.938, 4.904, 20.891], [6.191, 6.389, 20.475], [4.417, 8.464, 24.527], [2.635, 6.324, 20.448], [1.026, 8.875, 19.042], [7.793, 3.84, 19.033], [7.854, 4.926, 20.853], [4.439, 4.91, 20.831], [6.167, 7.314, 24.107], [4.362, 3.318, 14.59], [2.354, 2.423, 13.06], [1.083, 3.619, 16.993], [7.912, 0.766, 24.467], [4.419, 6.019, 24.479], [8.127, 3.88, 16.984], [6.128, 2.54, 18.784], [4.364, 7.431, 20.727], [4.417, 9.898, 22.991], [4.392, 2.226, 20.569], [4.501, 10.172, 20.867], [7.917, 6.019, 24.485], [10.231, 1.219, 15.568], [9.667, 8.785, 22.717], [0.926, 10.154, 20.795], [9.694, 0.971, 20.36], [6.166, 3.534, 22.713], [0.924, 6.019, 24.488], [2.662, 2.06, 24.099], [5.478, 10.569, 18.576], [4.296, 8.85, 19.223], [6.108, 7.247, 15.845], [0.935, 7.436, 20.679], [0.918, 9.9, 22.993], [0.911, 0.765, 24.468], [9.669, 7.317, 24.113], [9.789, 6.228, 20.398], [7.916, 4.652, 23.01], [3.654, 7.811, 12.365], [4.414, 3.208, 24.528], [0.921, 8.463, 24.527], [7.562, 1.75, 15.564], [1.071, 2.728, 13.296], [7.742, 7.304, 17.208], [9.604, 9.937, 19.022], [4.122, 3.959, 17.098], [8.093, 7.38, 20.443], [4.371, 3.656, 18.974], [7.492, 4.586, 16.003], [0.98, 9.791, 17.225], [6.152, 5.094, 18.915], [8.069, 2.208, 20.248], [7.328, 8.111, 14.594], [2.394, 4.315, 15.604], [6.974, 5.192, 11.368], [6.4, 5.341, 16.143], [8.989, 2.575, 14.837], [0.385, 10.226, 11.614], [8.661, 4.689, 11.815], [0.604, 3.545, 14.305], [7.05, 7.064, 12.144], [4.006, 1.508, 14.223], [7.398, 9.946, 17.077], [8.072, 4.425, 14.727], [2.564, 2.256, 18.717], [8.13, 8.583, 18.596], [6.143, 7.959, 19.131], [0.896, 2.221, 20.734], [4.92, 6.709, 14.319], [9.687, 4.669, 19.042]]}, "run_times": ["melt and quench of 2 cells with the learned potential PET-MAD, 64 runs (173 atoms): 2,401 to 6,276 s each on 4 vCPUs (AMD EPYC, Intel Xeon).", "r²SCAN relaxation, 126 runs (173 atoms): 574 to 7,458 s each on 16 vCPUs (AMD EPYC, Intel Xeon).", "HSE06 single point, 4 runs (173 atoms): 693 to 2,666 s each on 16 vCPUs (AMD EPYC, Intel Xeon)."]}